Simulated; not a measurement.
{"formula": "Be3Al2Si6O18", "space_group": "P6/mcc", "property": "relaxed structure and ground state", "method": {"name": "optB88-vdW", "program": "VASP 6.6.1", "in_general": "The crystal is relaxed with density functional theory in VASP, a plane-wave PAW code, using optB88-vdW, a nonlocal van der Waals functional, with spin. DFT starts from a learned potential's guess (PET-MAD or PET-OMat) where that lies near the starting structure, and from the starting structure too where the guess goes far. A few collinear magnetic orders are tried wherever a moment survives, and the relaxation keeps the starting symmetry unless such an order lowers it. All this is at 0 K, for perfectly ordered crystals, without zero-point energy, spin–orbit coupling or a Hubbard U. VASP gives the energies, forces and stresses, and our own optimiser moves the atoms and the cell, with the stress corrected for the finite cutoff."}, "structure": {"cell": {"a": 9.286, "c": 9.25}, "sites": [["Be", "6f", 0.5, 0, 0.25], ["Al", "4c", "1/3", "2/3", 0.25], ["Si", "12l", 0.1156, 0.3877, 0], ["O", "12l", 0.0737, 0.7638, 0], ["O", "24m", 0.1451, 0.499, 0.1457]], "relaxed_in": "optB88-vdW", "starting_structure": "a measured one from the Crystallography Open Database", "before_relaxation": {"space_group": "P6/mcc", "cell": {"a": 9.208, "c": 9.188}, "sites": [["Be", "6f", 0.5, 0, 0.25], ["Al", "4c", "1/3", "2/3", 0.25], ["Si", "12l", 0.1159, 0.3876, 0], ["O", "12l", 0.0734, 0.7631, 0], ["O", "24m", 0.1456, 0.4985, 0.1453]]}}, "values": {"volume_Å3_per_atom": 11.91, "density_g_per_cm3": 2.58, "formation_energy_eV_per_atom": -3.035, "band_gap_eV": 5.2, "least_direct_gap_eV": 5.27, "magnetic_order": "none"}, "measured": ["Measured at an unlisted temperature: a = 9.208 Å and c = 9.188 Å (Hazen et al., American Mineralogist 71, 977, 1986; COD 9001018). The relaxed volume is 2.4% larger. In the measured cell, the relaxed fractional coordinates put every atom within 0.01 Å of its measured place."], "notes_on_the_results": {"notes": ["Relaxed Be₃Al₂Si₆O₁₈: space group P6/mcc, 58 atoms in the primitive cell, 11.91 Å³ per atom, 2.58 g/cm³", "Neighbours: Be has 4 O at 1.66 Å [BeO₄, with angles of 91, 109 and 131°]. Al has 6 O at 1.92 Å [AlO₆ octahedron, angles 76 to 97°]. Si has 4 O (2 at 1.61 and 2 at 1.64 Å) [SiO₄ tetrahedron]. O1 has 2 Si at 1.61 Å (168° apart). O2 has 1 Si at 1.64 Å, 1 Be at 1.66 Å and 1 Al at 1.92 Å. The shortest Be–Al distance is 2.68 Å, Be–Si 2.95 Å, Si–Si 3.20 Å and Al–Si 3.30 Å.", "Formation energy: −3.035 eV per atom, from hcp Be (space group P6_3/mmc), fcc Al (space group Fm-3m), Si (space group Fd-3m) and O₂ molecules.", "Magnetism: no moments survive from a start with parallel spins.", "Band gap (optB88-vdW): 5.20 eV, indirect, from K to Γ. The least direct gap is 5.27 eV, at Γ."]}, "run_times": {"this_calculation": ["The learned potential PET-MAD, first guess at the structure, which DFT may not use (58 atoms): 14 s on 4 vCPUs (Intel Xeon).", "VASP, optB88-vdW single point, 2 runs (58 atoms): 4.2 min (2×2×2 k-mesh, spin-polarised, light settings) and 7.2 min (4×4×4 k-mesh) on 32 vCPUs (AMD EPYC).", "The learned potential PET-OMat, finite-difference Hessian to precondition DFT's relaxation (58 atoms): 14 s on 4 vCPUs (AMD EPYC).", "VASP, optB88-vdW relaxation (58 atoms, 2×2×2 k-mesh, 3 steps): 7.9 min on 32 vCPUs (AMD EPYC).", "VASP, optB88-vdW single point with band energies (58 atoms, 3×3×3 k-mesh, bands at 66 k-points): 22 min on 32 vCPUs (AMD EPYC).", "Together these used 22 vCPU-hours."]}}